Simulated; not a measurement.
{"formula": "PtSe2O5", "space_group": "C2/c", "property": "band gap", "method": {"name": "HSE06, without phonons or spin–orbit coupling, but for the values that name the coupling", "program": "dft", "known_error": "We have no test on such crystals, and in our tests on nine compounds of Pd, Pt or Ir without moments, none an oxide, fluoride or chloride, HSE06 missed the measured gap by 0.3 eV on average, either way."}, "notes": ["HSE06's band edges were sought on its k-mesh, at points where the ground state's bands lie at or near their edges, and where its own levels pointed to a narrower gap. So a place that symmetry doesn't fix is usually taken from those bands, and is only rough.", "The change that spin–orbit coupling makes to the gap is from HSE06 made self-consistent with it.", "Coordinates of k are in the reciprocal axes of the conventional cell."], "values": {"band_gap_eV": 2.4, "gap_type": "direct", "valence_top_at": "near k = (0, 0.48, 0)", "conduction_bottom_at": "near k = (0, 0.48, 0)", "least_direct_gap_eV": 2.4, "band_gap_with_spin_orbit_eV": 2.33, "least_direct_gap_with_spin_orbit_eV": 2.33}, "structure": {"cell": {"a": 12.019, "b": 5.821, "c": 6.812, "beta": 104.14}, "sites": [["Pt", "4a", 0, 0, 0], ["Se", "8f", 0.1394, 0.3964, 0.3081], ["O", "4e", 0, 0.5265, 0.25], ["O", "8f", 0.1289, 0.2248, 0.1044], ["O", "8f", 0.1284, 0.2261, 0.5058]], "relaxed_in": "r²SCAN+rVV10", "starting_structure": "a guess, made by putting other elements into another crystal's structure, and relaxing or resizing it with learned potentials"}, "ground_state": {"method": "r²SCAN+rVV10", "program": "dft", "energy_above_hull_meV_per_atom": 68, "band_gap_eV": 1.2, "band_gap_with_spin_orbit_eV": 1.13, "magnetic_order": "none"}, "notes_on_the_results": {"notes": ["The valence bands are as high at the zone-boundary point k = (0.5, 0.5, 0), to within 0.01 eV."]}, "run_times": {"this_property": ["HSE06 single point with band energies, 2 runs (16 atoms): 41 s (18 k-points, bands at 2 k-points) and 3.1 min (75 k-points, bands at 6 k-points) on 16 vCPUs (AMD EPYC).", "HSE06+SOC single point with band energies (16 atoms, 18 k-points, bands at 2 k-points): 4.8 min on 16 vCPUs (AMD EPYC).", "Together these used 2.3 vCPU-hours."]}}